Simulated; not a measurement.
{"formula": "TlPu(CO3)2", "space_group": "C2/c", "property": "relaxed structure and formation energy", "method": {"name": "r²SCAN+U (U = 1 eV on Pu)", "program": "dft", "known_error": "On 18 oxides and halides of Np and Pu in our tests, each left out of the fit of its elements' energies, it missed measured formation enthalpies by 0.04 eV per atom on average, but, partly against estimated enthalpies, it put some halides 0.05 to 0.27 too low."}, "notes": ["A learned potential took the relaxation's first steps, and DFT finished it. No distortion of lower symmetry was looked for, except any that an order of spins or orbitals brings, so the crystal may be unstable against one.", "The values with spin–orbit coupling rest on a further run, with no atom moved and the spins started along c. All the others leave it out.", "The hull is built from a list of measured and predicted phases of these elements, in the same method. Most of those were relaxed by a learned potential and then loosely by DFT, which in a few left the potential's cell as it was.", "The energies of the metals with a U, and of O₂, F₂ and Cl₂, each have a shift that is fitted to measured formation enthalpies.", "The density takes Pu's mass number as 244.", "A label such as O1 counts that element's sites, in the structure's order.", "Our list of phases has no other structure of this formula, so none was compared.", "The moments on plutonium are the spins alone, without the orbital moment, which opposes the spin and is usually as large or larger. The real moments on plutonium, and their order, may be quite different, or they may vanish. With five 5f electrons plutonium's real moment is about 1 μB at most, and with six it is zero, so a larger spin here doesn't mean a larger real moment.", "Plutonium has no stable isotope, so this crystal is radioactive.", "Its gap is called direct or indirect in the zone of the magnetic cell, which is twice as large as the crystal's primitive cell and folds its bands.", "The formation energy isn't corrected for spin–orbit coupling.", "In our tests on NpO₂ and PuO₂, the gap in r²SCAN+U was 0.9 to 1.4 eV too narrow (against the measured gaps in McCleskey et al., J. Appl. Phys. 113, 013515, 2013).", "With spin–orbit coupling a gap in r²SCAN+U is usually too narrow, so it needn't be nearer the real one than the gap without.", "r²SCAN+U can choose the wrong magnetic order, or give one to a crystal that really has none."], "caution": "Some of these results are doubtful; see the notes after them.", "values": {"formation_energy_eV_per_atom": -2.071, "energy_above_hull_meV_per_atom": 0, "band_gap_eV": 1.79, "gap_is_direct": true, "least_direct_gap_eV": 1.79, "density_g_per_cm3": 6.53, "volume_Å3_per_atom": 14.46, "magnetic_order": "antiferromagnetic", "kind_of_order_is_decided_in_this_method": true, "net_moment_μB_per_formula_unit": 0.0, "band_gap_with_spin_orbit_eV": 1.66, "dimensions_of_bonding": 3, "is_polar": false, "nearest_neighbours_Å": {"C–O": 1.27, "Pu–O": 2.37, "Tl–O": 2.9}, "neighbours": {"Tl": "10 O at 2.90 to 3.33 Å [2 more O at 3.56 Å]", "Pu": "8 O at 2.37 to 2.64 Å", "C": "3 O (1 at 1.27, 1 at 1.28 and 1 at 1.30 Å)", "O1": "1 C at 1.30 Å, 2 Pu at 2.41 and 2.64 Å and 1 Tl at 2.99 Å", "O2": "1 C at 1.27 Å, 1 Pu at 2.37 Å and 2 Tl at 3.31 and 3.33 Å", "O3": "1 C at 1.28 Å, 1 Pu at 2.47 Å and 2 Tl at 2.90 and 2.95 Å"}, "shortest_distances_of_other_pairs_Å": {"Tl–C": 3.3}, "lowest_mixture_of_other_formulas": [{"formula": "CO2", "space_group": "Pa-3", "share_of_atoms": 0.375, "formation_energy_eV_per_atom": -1.463, "structure_is_from": "the Materials Project"}, {"formula": "PuO2", "space_group": "Fm-3m", "share_of_atoms": 0.3, "formation_energy_eV_per_atom": -3.613, "structure_is_from": "the Materials Project"}, {"formula": "Tl2CO3", "space_group": "C2/m", "share_of_atoms": 0.3, "formation_energy_eV_per_atom": -1.3, "structure_is_from": "the Materials Project"}, {"formula": "C", "share_of_atoms": 0.025}], "energy_above_that_mixture_meV_per_atom": -49}, "structure": {"cell": {"a": 8.981, "b": 9.703, "c": 7.133, "beta": 111.44}, "sites": [["Tl", "4e", 0, 0.1133, 0.25], ["Pu", "4e", 0, 0.6086, 0.25], ["C", "8f", 0.2268, 0.3828, 0.2564], ["O", "8f", 0.0868, 0.3818, 0.1117], ["O", "8f", 0.1731, 0.2133, 0.7248], ["O", "8f", 0.243, 0.0158, 0.6194]], "relaxed_in": "r²SCAN+U (U = 1 eV on Pu)", "before_relaxation": {"source": "a calculated one from the Alexandria database", "space_group": "C2/c", "cell": {"a": 8.892, "b": 9.873, "c": 7.286, "beta": 111.05}, "sites": [["Tl", "4e", 0, 0.1147, 0.25], ["Pu", "4e", 0, 0.6026, 0.25], ["C", "8f", 0.2274, 0.3783, 0.2495], ["O", "8f", 0.0859, 0.3844, 0.1057], ["O", "8f", 0.1766, 0.2213, 0.735], ["O", "8f", 0.2384, 0.0231, 0.6243]]}}, "notes_on_the_results": {"notes": ["Through its 10 O, Tl shares edges with 4 Tl, 5 Pu and 4 C, and corners with 2 Pu and 2 C. Through its 8 O, Pu shares edges with 5 Tl, 2 Pu and 2 C, and corners with 2 Tl and 4 C. Through its 3 O, C shares edges with 2 Tl and 1 Pu, and corners with 1 Tl and 2 Pu.", "The formation energy is relative to hcp Tl, Pu's fitted energy, graphite and O₂'s fitted energy.", "Occupations of the f shells' natural orbitals, out of 1 for each spin, with U = 1 eV on Pu: Pu, majority 0.99 × 5, 0.06 × 2 and minority 0.04 × 2, 0.02 × 2, 0.01 × 3. These 5f orbitals are found without spin–orbit coupling, which would mix them, so the real states are combinations of them.", "The electrons with a U may settle in several states, and this is the lowest that a search found in this cell.", "Its band edges weren't searched for again with spin–orbit coupling, so its gap with that may be too wide."]}, "run_times": {"relaxation_and_ground_state": ["The learned potential PET-OMat, first guess at the structure, which DFT may not use (20 atoms): 9 s on 4 vCPUs (AMD EPYC).", "r²SCAN+U single point, 9 runs (20 atoms, spin-polarised): from 36 s (3×3×3 k-mesh, light settings) to 2.0 min (36 k-points) on 4 vCPUs (Intel Xeon), summing to 9.7 min.", "r²SCAN+U single point, 10 runs (40 atoms, spin-polarised, light settings): from 14 s to 46 s (both of those: 12 k-points) on 16 vCPUs (Intel Xeon), summing to 5.4 min.", "r²SCAN+U search for the lowest filling of the orbitals, 2 runs (spin-polarised, light settings): 51 s (40 atoms, 6 k-points) and 4.0 min (20 atoms, 12 k-points) on 4 vCPUs (Intel Xeon).", "r²SCAN+U relaxation, 4 runs (spin-polarised): from 2.1 min (20 atoms, 144 k-points, 2 steps) to 3.6 min (20 atoms, 36 k-points, 16 steps) on 16 vCPUs (Intel Xeon), summing to 11 min.", "r²SCAN+U single point with band energies, 3 runs (40 atoms, spin-polarised): from 32 s (12 k-points, bands at 15 k-points) to 2.9 min (72 k-points, bands at 69 k-points) on 16 vCPUs (Intel Xeon), summing to 5.2 min.", "r²SCAN+U+SOC single point with band energies (40 atoms, 12 k-points, bands at 15 k-points): 16 min on 16 vCPUs (Intel Xeon).", "Together these used 11 vCPU-hours."]}}